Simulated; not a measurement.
{"formula": "MgGeO3", "space_group": "R-3", "property": "dielectric response", "method": {"name": "r²SCAN perturbation theory, at 0 K", "program": "dft", "known_error": "In our tests against measurements, in r²SCAN, electronic permittivities of main-group and closed-shell compounds were typically 4% too high (65 crystals), and static ones under 20 were 4% off (85, mostly measured at room temperature)."}, "notes": ["The indices and the reflectance, at normal incidence, hold well below the gap and above the vibrations, and the polarisability is by Clausius and Mossotti's relation. A single permittivity is a mean over directions, and the single index and the reflectance follow from the mean electronic permittivity. The principal indices are listed lowest first, and the birefringence is their spread.", "Tensors have x along a and y in the plane of a and b, and a Born tensor is that of the atom at its site's listed position, with a row for each direction of the field.", "The listed frequencies are harmonic, at Γ and transverse, with each degenerate set given once. Stability away from Γ wasn't calculated.", "The remaining notes are on the crystal's structure and ground state.", "The measured crystal that matches it was made under high pressure, and may be only metastable at normal pressure.", "A real form can lie above another if it is made at high pressure or temperature. DFT can also misrank two forms, as r²SCAN puts rutile above anatase, and hcp Co above bcc.", "The gap in r²SCAN is typically 20 to 30% too narrow, by our tests."], "caution": "The crystal's structure or ground state is in some doubt; see the notes after the results.", "values": {"static_permittivity": 10.2, "electronic_permittivity": 3.38, "ionic_permittivity": 6.83, "refractive_index": 1.84, "principal_refractive_indices": [1.784, 1.865, 1.865], "birefringence": 0.081, "reflectance_below_the_gap": 0.087, "electronic_polarisability_Å3_per_formula_unit": 5.12, "static_permittivity_tensor": [[10.2, 0, 0], [0, 10.2, 0], [0, 0, 10.2]], "electronic_permittivity_tensor": [[3.48, 0, 0], [0, 3.48, 0], [0, 0, 3.18]], "born_charges_e": [{"site": "Mg", "mean": 2.19, "tensor": [[2.07, 0.06, 0], [-0.06, 2.07, 0], [0, 0, 2.44]]}, {"site": "Ge", "mean": 3.74, "tensor": [[4.08, -0.01, 0], [0.01, 4.08, 0], [0, 0, 3.06]]}, {"site": "O", "mean": -1.98, "tensor": [[-2.18, -0.3, 0.16], [-0.27, -1.92, -0.17], [0.27, -0.21, -1.83]]}], "infrared_active_frequencies_cm-1": [291, 311, 370, 447, 511, 531, 588, 671], "permittivity_that_each_adds": [0.03, 1.71, 2.84, 0.04, 1.5, 0.57, 0.12, 0.03], "other_optical_frequencies_cm-1": [204, 309, 316, 330, 380, 450, 475, 607, 711, 714], "highest_polar_longitudinal_frequency_cm-1": 758}, "measured": ["The measured highest zone-centre phonon that isn't an LO mode is 722 cm⁻¹, by Raman and infrared spectroscopy, on a polycrystal (Ross and Navrotsky, American Mineralogist, 1988).", "A measured frequency includes anharmonicity, which a harmonic one leaves out, and a mode that the measurement doesn't see can lie higher.", "Measured: highest zone-centre phonon 719 cm⁻¹ (powder, 293 K, Raman spectroscopy).", "Measured on MgGeO3 (phase not stated): refractive index 1.755 (at 589 nm, middle principal value).", "Measured on MgGeO3 (phase not stated): refractive index 1.759 (at 589 nm, greatest principal value).", "Measured on MgGeO3 (Pbca): static permittivity 6.8 (polycrystal, microwave dielectric measurement)."], "structure": {"cell": {"a": 4.943, "c": 13.749}, "sites": [["Mg", "6c", 0, 0, 0.1415], ["Ge", "6c", 0, 0, 0.3463], ["O", "18f", 0.0175, 0.3759, 0.9227]], "relaxed_in": "r²SCAN", "starting_structure": "a measured one from the Crystallography Open Database"}, "ground_state": {"method": "r²SCAN", "program": "dft", "energy_above_hull_meV_per_atom": 9, "magnetic_order": "none"}, "notes_on_the_results": {"notes": ["Of the 6.83 that the ions add to the mean permittivity, 2.84 comes from the vibration at 370 cm⁻¹ (kinetic energy 77% O and 16% Mg), 1.71 from that at 311 cm⁻¹ (51% O and 49% Mg) and 1.50 from that at 511 cm⁻¹ (86% O). The polar vibrations' mean frequency, weighted by what each adds and taken over inverse squares, is 381 cm⁻¹.", "The lowest optical vibration's kinetic energy is 87% Ge and 12% Mg, and the highest one's 99% O.", "The structure's symmetry forbids piezoelectricity.", "The remaining notes are on the crystal's structure and ground state.", "The crystal lies 9 meV per atom above another structure of this formula, a measured one (COD 9000963) in space group C2/c."]}, "run_times": {"this_property": ["r²SCAN DFPT Γ-point phonons, permittivity and Born charges with their ground state (10 atoms, 100 k-points, 144-point k-mesh for the field's response in a reduced basis): 70 s on 16 vCPUs (AMD EPYC)."]}}